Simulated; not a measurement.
{"formula": "NaNpF5", "space_group": "C2/c", "property": "effective masses", "method": {"name": "r²SCAN without spin–orbit coupling or phonons, as the bare bands' conductivity masses, averaged over each edge's carriers at 300 K", "program": "The DFT code and BoltzTraP2 26.3.1"}, "notes": ["A carrier's mass is the harmonic mean over directions.", "The distance to the next band is the least at one k-point, among the states within 0.1 eV of the edge.", "A density-of-states mass is that of one band with both spins which would hold as many carriers.", "The moments are held in their order, which a real crystal may have lost at 300 K. Another order, even of nearly the same energy, can halve or double a heavy mass.", "Values are capped at 50 mₑ. A heavier mass is only rough, and the interpolation's noise can make it far too light.", "In reality an actinide's 5f bands are much changed by spin–orbit coupling and by correlation, which are left out, so the figures for any edge that is made of them are only a rough guide.", "Coordinates of k are in the reciprocal axes of the conventional cell.", "The remaining notes are on the crystal's structure and ground state.", "A partly filled 5f shell has several states in r²SCAN, and a calculation can end in one that is up to 0.1 eV per atom above the lowest, with another gap and another ranking of the magnetic orders.", "The ground state's moments on neptunium are the spins alone, without the orbital moments that spin–orbit coupling brings. The real moments on neptunium, and their order, may be quite different, or they may vanish.", "r²SCAN puts the filled 5f levels of neptunium too high and the empty ones too low, so the real gap may be much wider than r²SCAN's, as it was by 1.5 to 2 eV in our tests of three dioxides.", "r²SCAN can choose the wrong magnetic order, or give one to a crystal that really has none."], "caution": "Some of these results are doubtful; see the notes after them.", "structure": {"cell": {"a": 9.607, "b": 6.869, "c": 8.667, "beta": 117.61}, "sites": [["Na", "4e", 0, 0.4804, 0.25], ["Np", "4a", 0, 0, 0], ["F", "4e", 0, 0.1076, 0.25], ["F", "8f", 0.0406, 0.2938, 0.955], ["F", "8f", 0.244, 0.0584, 0.6399]], "relaxed_in": "r²SCAN", "starting_structure": "a calculated one from the Alexandria database"}, "values": {"electron_mass_mₑ": 13, "electron_masses_by_direction_mₑ": {"along c": 4.4, "normal to the bc plane": "over 50", "along b": "over 50"}, "electron_density_of_states_mass_mₑ": 17, "effective_density_of_conduction_states_at_300_K_per_cm3": 1.7e+21, "conduction_bottom_at": "Γ", "distance_to_the_next_conduction_band_of_its_spin_eV": 0.0, "distance_to_the_conduction_bottom_of_the_other_spin_eV": 0.3, "hole_mass_mₑ": "over 50", "hole_masses_by_direction_mₑ": {"along b": "over 50", "at 4° from the normal to the ab plane": "over 50", "at 4° from a": "over 50"}, "hole_density_of_states_mass_mₑ": 28, "effective_density_of_valence_states_at_300_K_per_cm3": 3.6e+21, "valence_top_at": "zone-boundary point k = (1, 0, 0)", "distance_to_the_next_valence_band_of_its_spin_eV": 0.0, "distance_to_the_valence_top_of_the_other_spin_eV": "over 3"}, "ground_state": {"method": "r²SCAN", "program": "dft", "energy_above_hull_meV_per_atom": 97, "magnetic_order": "ferromagnetic", "kind_of_order_is_decided_in_this_method": false}, "notes_on_the_results": {"notes": ["The conduction band comes within 0.02 eV of its bottom at the zone-boundary point k = (1, 0, 0) too.", "Electrons, whose edge lies at Γ: 4.44 mₑ along c, over 1600 normal to the bc plane and over 1600 along b, with a harmonic mean of 13.3. Their band comes within 0.02 eV of that edge at the zone-boundary point k = (1, 0, 0), where the gap counts as direct. Their density-of-states mass, that of one band with both spins which would hold as many carriers as all their valleys do, is 16.7 mₑ. At the edge's own wavevector, the next band of its spin lies 0.06 eV higher. Among the states within 0.1 eV of the edge, that vertical distance falls to zero. The other spin's edge lies about 0.30 eV higher.", "Holes, whose edge lies at the zone-boundary point k = (1, 0, 0): 300 mₑ along b, 310 at 4° from the normal to the ab plane and 800 at 4° from a, with a harmonic mean of 380. Their density-of-states mass, that of one band with both spins which would hold as many carriers as all their valleys do, is 27.6 mₑ. At the edge's own wavevector, the next band of its spin lies 0.03 eV lower. Among the states within 0.1 eV of the edge, that vertical distance falls to zero. The other spin's edge lies about 3.27 eV lower.", "The gap of these bands, 1.83 eV, is well under HSE06's, 4.06, so their edges may be other states than the real ones, or have other shapes.", "The interpolation failed our checks on a uniform k-mesh of 245 points, so these masses are from one of 576, with any finer points near the band edges.", "The remaining notes are on the crystal's structure and ground state.", "The magnetic order is undecided, since the lowest states are too close to rank with confidence."], "on_the_method": {"known_error": "We have no test on magnets or on bands as narrow as its electrons' and holes', whose masses depend strongly on the functional, and whose real carriers often hop as small polarons."}}, "run_times": {"this_property": ["r²SCAN single point with band energies, 13 runs (14 atoms, 192 k-points, spin-polarised): from 37 s (bands at 265 k-points) to 2.5 min (bands at 384 k-points) on 16 vCPUs, summing to 20 min.", "BoltzTraP2, band interpolation and Boltzmann transport (14 atoms, 15 bands, 604 irreducible k-points): 11 s on 4 vCPUs (Intel Xeon).", "BoltzTraP2, band interpolation and Boltzmann transport (14 atoms, 15 bands, 1,971 irreducible k-points): 3.0 min on 32 vCPUs (Intel Xeon).", "Together these used 7.0 vCPU-hours."]}}